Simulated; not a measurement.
{"formula": "Cu(H2PO2)2", "space_group": "P2_1/c", "property": "magnetic ordering temperature, exchange couplings and magnons", "method": {"name": "r²SCAN+rVV10 fit to collinear orders' energies, with a classical Monte Carlo", "program": "The DFT code and UppASD 6.0.2", "known_error": "Our tests had too few crystals with such spins to give its error."}, "notes": ["These values belong to the calculated collinear order, which may well not be the real one, and another order would have others.", "The couplings are from the energies of collinear orders, with the relaxed crystal held. 17 runs were made, in cells of up to 44 atoms. The k-meshes have 24 to 48 points.", "This fit gave KCuF₃ five times its measured temperature, so with spins on Cu its temperatures may be far too high.", "The model leaves out anisotropy, which can hold a collinear order against a small gain.", "The Curie–Weiss temperature is much rougher than an ordering temperature, and can have the wrong sign where couplings compete.", "A coupling's neighbours are the number of such pairs that an atom of its first site has, on average.", "With the same couplings, quantum spins S would have mean-field and Curie–Weiss temperatures (S + 1)/S times as large as these classical ones.", "The remaining notes are on the crystal's structure and ground state.", "r²SCAN binds monovalent Cu in oxides too weakly against divalent Cu and the metal, by about 0.1 eV for each Cu atom in our test against measurement. So it makes Cu₂O unstable against CuO and Cu, though the real one is stable.", "Without a U, the gap in r²SCAN+rVV10 of a compound with moments on an open d shell can be several times too narrow.", "r²SCAN+rVV10 can choose the wrong magnetic order, or give one to a crystal that really has none."], "caution": "Some of these results are doubtful; see the notes after them.", "structure": {"cell": {"a": 7.049, "b": 5.26, "c": 6.147, "beta": 98.06}, "sites": [["Cu", "2a", 0, 0, 0], ["H", "4e", 0.3037, 0.083, 0.4605], ["H", "4e", 0.4357, 0.5196, 0.2988], ["P", "4e", 0.2655, 0.5442, 0.1506], ["O", "4e", 0.1023, 0.1024, 0.7317], ["O", "4e", 0.238, 0.6736, 0.6033]], "relaxed_in": "r²SCAN+rVV10", "starting_structure": "a measured one from the Crystallography Open Database"}, "values": {"curie_temperature_K": null, "mean_field_temperature_K": null, "curie_weiss_temperature_K": 9.1, "model_keeps_the_order": false, "magnon_bandwidth_meV": null, "mean_spins_with_what_they_induce_μB": {"Cu": 1.0}, "chief_couplings": [{"pair": "Cu–Cu", "distance_Å": 4.05, "neighbours": 4, "J_meV": 0.68}, {"pair": "Cu–Cu", "distance_Å": 5.26, "neighbours": 2, "J_meV": 0.03}, {"pair": "Cu–Cu", "distance_Å": 7.74, "neighbours": 4, "J_meV": -0.03}, {"pair": "Cu–Cu", "distance_Å": 8.09, "neighbours": 2, "J_meV": -0.15}]}, "ground_state": {"method": "r²SCAN+rVV10", "program": "dft", "energy_above_hull_meV_per_atom": 176, "magnetic_order": "ferromagnetic", "kind_of_order_is_decided_in_this_method": false}, "notes_on_the_results": {"notes": ["They are fitted to E = −Σ J e·e over pairs of unit vectors, so a positive J favours parallel spins. There are 6 couplings, out to 8.1 Å, which take in those of longer bonds. Of the couplings, 2 are too small to tell from none, and taken as none. The fit has no separate term for one bond within that reach, at 8.09 Å, so its coupling is either missing or taken in by others. The fit misses the energies by 0.02 meV per spin, where those energies span 2.8 meV per spin. One of the orders lies 0.13 meV per spin below the calculated order.", "All of one atom's couplings add up to: Cu +2.35 meV.", "Cooled in UppASD, the model ends in another collinear order, 0.12 meV per spin below this order. That gain is 9.6% of the cooled state's energy. In that state the Cu–Cu pairs at 7.74 Å that are parallel in this order have a mean cosine of −1.00.", "In a classical Monte Carlo (UppASD) the cooled state orders at 5.5 K, against 10 K in mean field. Since that state isn't the collinear order that was calculated, neither of its temperatures is given as a value.", "The remaining notes are on the crystal's structure and ground state.", "The magnetic order is undecided, since the lowest states are too close to rank with confidence."]}, "run_times": {"this_property": ["r²SCAN+rVV10 single point, 17 runs (spin-polarised): from 7 s (22 atoms, 48 k-points) to 15 s (44 atoms, 24 k-points) on 16 vCPUs, summing to 3.1 min.", "UppASD, classical Heisenberg Monte Carlo temperature scan with the model's ground state (2 spins and 12 couplings per cell, supercells of some thousands of spins): 29 s on 16 vCPUs (Intel Xeon).", "Together these used 57 vCPU-minutes."]}}